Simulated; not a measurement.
{"formula": "TlCuPuS3", "space_group": "Cmcm", "property": "magnetic ground state among collinear orders", "method": {"name": "r²SCAN", "program": "dft", "known_error": "On compounds of Ce, Yb and the actinides in our tests, it told rightly whether a magnet has a net moment or is an antiferromagnet in 29 of 41, and gave moments to 30 of 43 that have no magnetic order."}, "notes": ["The moments are spins alone, and a site's is that within a sphere whose radius is about 0.4 of its atom's shortest bond.", "A label such as S1 counts that element's sites, in the structure's order.", "The values with spin–orbit coupling rest on a further run, with no atom moved and the spins started along c. All the others leave it out. A small change in an actinide's spin doesn't show that the coupling matters little.", "A partly filled 5f shell has several states in r²SCAN, and a calculation can end in one that is up to 0.1 eV per atom above the lowest, with another gap and another ranking of the magnetic orders.", "The moments on plutonium are the spins alone, without the orbital moment, which opposes the spin and is usually as large or larger. The real moments on plutonium, and their order, may be quite different, or they may vanish. With five 5f electrons plutonium's real moment is about 1 μB at most, and with six it is zero, so a larger spin here doesn't mean a larger real moment.", "r²SCAN puts the filled 5f levels of plutonium too high and the empty ones too low, so the real gap may be much wider than r²SCAN's."], "caution": "Some of these results are doubtful; see the notes after them.", "values": {"magnetic_order": "ferromagnetic", "kind_of_order_is_decided_in_this_method": false, "net_moment_μB_per_formula_unit": 4.0, "magnetisation_T": 0.33, "site_moments_μB": {"Cu": -0.11, "Pu": 4.13, "S1": -0.09, "S2": -0.08}, "with_spin_orbit": {"sizes_of_spin_moments_μB": {"Pu": 3.91}, "net_spin_moment_μB_per_formula_unit": 3.86}, "without_it_on_the_same_k_points": {"sizes_of_spin_moments_μB": {"Pu": 4.13}, "net_spin_moment_μB_per_formula_unit": 4.0}, "list_of_orders": [{"order": "parallel spins", "energy_meV_per_magnetic_atom": 0}, {"order": "spins opposed in none of the Pu–Pu pairs at 3.99 Å, none at 5.16 Å and all at 7.24 Å", "energy_meV_per_magnetic_atom": 0.6}, {"order": "spins opposed in half of the Pu–Pu pairs at 3.99 Å, none at 5.16 Å and 1/4 at 7.24 Å", "energy_meV_per_magnetic_atom": 7.7}, {"order": "spins opposed in none of the Pu–Pu pairs at 3.99 Å, half at 5.16 Å and none at 7.24 Å", "energy_meV_per_magnetic_atom": 13.4}, {"order": "spins opposed in none of the Pu–Pu pairs at 3.99 Å, all at 5.16 Å and none at 7.24 Å", "energy_meV_per_magnetic_atom": 25}]}, "structure": {"cell": {"a": 3.986, "b": 13.914, "c": 10.329}, "sites": [["Tl", "4c", 0, 0.2558, 0.25], ["Cu", "4c", 0, 0.5366, 0.25], ["Pu", "4a", 0, 0, 0], ["S", "4c", 0, 0.9416, 0.25], ["S", "8f", 0, 0.3774, 0.5615]], "relaxed_in": "r²SCAN", "starting_structure": "a calculated one from the Open Quantum Materials Database"}, "ground_state": {"method": "r²SCAN", "program": "dft", "energy_above_hull_meV_per_atom": 0}, "notes_on_the_results": {"notes": ["By their coarse meshes of k-points, the list's energies can be several meV off.", "The magnetic order is undecided, since the lowest states are too close to rank with confidence. One of them has opposed spins and no net moment, and the values are for another. The pairs that S bridges at over 140° are Pu–S–Pu at 5.16 Å (145°).", "This is the lowest state found from ten collinear starts. The list's distances and energies, per Pu, are from rougher runs with fewer k-points, on the structure relaxed from parallel spins. With the full k-points, and relaxed only where that promised a gain, the best other state lies 0.6 meV per Pu higher. The list leaves out further states, from +14.1 up."]}}